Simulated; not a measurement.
{"formula": "K2UTiTe4", "space_group": "P2/m", "property": "refractive index and optical absorption", "method": {"name": "r²SCAN+rVV10 by independent particles, moved to HSE06's gap, without excitons, local fields, phonons or spin–orbit coupling", "program": "dft", "known_error": "In our test on PbTe, whose gap spin–orbit coupling nearly closes, this method falsely made it a solar cell of 28% efficiency."}, "notes": ["Spin–orbit coupling, which is left out, splits a partly filled f shell, and may change the gap and this spectrum markedly.", "HSE06 can hold up moments and open a false gap in a compound that is really a metal, as many with one d electron or a mixed valence are.", "The onsets share the error of HSE06's gap. We have no test on such magnets, and in our tests on four magnetic dioxides of actinides HSE06 missed the measured gap by 0.3 eV on average.", "Coordinates of k are in the reciprocal axes of the conventional cell.", "The remaining notes are on the crystal's structure and ground state.", "A partly filled 5f shell has several states in r²SCAN, and a calculation can end in one that is up to 0.1 eV per atom above the lowest, with another gap and another ranking of the magnetic orders.", "The ground state's moments on uranium are the spins alone, without the orbital moments that spin–orbit coupling brings. The real moments on uranium, and their order, may be quite different, or they may vanish.", "r²SCAN+rVV10 can choose the wrong magnetic order, or give one to a crystal that really has none."], "caution": "Some of these results are doubtful; see the notes after them.", "values": {"refractive_index_at_long_wavelengths": 3.11, "electronic_permittivity": 9.65, "refractive_index_at_589_nm": 2.16, "refractive_index_at_589_nm_by_polarisation": {"along b": 1.98, "along a": 1.95, "perpendicular to the ab plane": 2.52}, "birefringence_at_long_wavelengths": 1.099, "birefringence_at_589_nm": 0.571, "abbe_number": null, "onset_of_direct_absorption_at_1_per_μm_eV": 0.93, "onset_above_band_gap_eV": 0.22, "onset_of_direct_absorption_at_10_per_μm_eV": 1.12, "direct_absorption_at_589_nm_per_μm": 5.8, "efficiency_of_an_ideal_solar_cell_0.5_μm_thick_by_direct_absorption_percent": 20.3}, "structure": {"cell": {"a": 7.454, "b": 4.398, "c": 8.52, "beta": 107.52}, "sites": [["K", "1a", 0, 0, 0], ["K", "1e", 0.5, 0.5, 0], ["U", "1f", 0, 0.5, 0.5], ["Ti", "1g", 0.5, 0, 0.5], ["Te", "2m", 0.2519, 0, 0.7127], ["Te", "2n", 0.2828, 0.5, 0.302]], "relaxed_in": "r²SCAN+rVV10", "starting_structure": "a calculated one from the Alexandria database"}, "ground_state": {"method": "r²SCAN+rVV10", "program": "dft", "energy_above_hull_meV_per_atom": 14, "magnetic_order": "ferromagnetic", "kind_of_order_is_decided_in_this_method": false}, "notes_on_the_results": {"notes": ["Spin–orbit coupling takes much of r²SCAN+rVV10's gap, so this spectrum, which lacks it, may be far from the real one.", "Every transition is moved up by 0.64 eV, which makes the least direct gap 0.83 eV, as in HSE06. The band gap in HSE06 is 0.71 eV, and without phonons nothing is absorbed between the two.", "The transition across r²SCAN+rVV10's least direct gap, at a point near k = (0.4, 0, −0.4), is weak: its Kane energy 2|p|²/m is 0.01 eV, as a mean over polarisations. The first transition at that point whose mean Kane energy is 1 eV or more lies 2.34 eV higher.", "Some polarisation reaches 1 per μm at 0.84 eV, and at 1.58 eV all of them do, a spread of 0.74 eV. The first polarisation lies along b and the last perpendicular to the ab plane, 90° apart.", "Up to 8 eV, the mean ε₂, smoothed by 0.1 eV, has peaks of 13 at 1.3 eV, 7.1 at 3.7 eV and 7.5 at 7.3 eV.", "Light of 589 nm lies above the direct gap, so the index there is the real part of a complex one, which we haven't tested and which can change fast with the wavelength. The mean index rises by 0.4419 from 656 to 486 nm, for an Abbe number of 2.6, which doesn't count, since the crystal absorbs at or near those wavelengths.", "Sunlight (AM1.5G) offers 60.3 mA/cm² above the band gap of 0.71 eV, of which a film 500 nm thick on a mirror, with no reflection at its front, absorbs 51.6 by direct transitions. With only the radiative loss of a perfect absorber with that gap, a film's efficiency would be 20.3%. That is as uncertain as the absorption near the edge.", "The shift exceeds the gap that it corrects, so the strength of the absorption near the edge is uncertain. Where that absorption is strong, the index is uncertain too, even at long wavelengths. In a magnet one shift for all transitions is crude, and those within an ion's own shell, which colour many such crystals, are missing. With uranium, spin–orbit coupling could lower the edge by anything from almost nothing to about 1.2 eV, and no value from this spectrum is corrected for that. If p, d or f levels of uranium and Te form a band edge, spin–orbit coupling mixes them, which can brighten a weak or forbidden transition, though not one that parity forbids, and can shrink the spread between polarisations. r²SCAN+rVV10 misplaces the f levels of uranium, so the transitions from or to them are unreliable.", "The remaining notes are on the crystal's structure and ground state.", "The magnetic order is undecided, since an order that lay near or below parallel spins in rougher runs has no final run on this structure.", "Calculated moments can open a gap as narrow as this crystal's in one that is really a metal, as r²SCAN's do in TaSe₂, though a real gap may also be wider."]}, "run_times": {"this_property": ["HSE06 single point with band energies, 4 runs (8 atoms, 30 k-points, spin-polarised): from 21 min to 56 min (both of those: bands at 9 k-points) on 16 vCPUs (Intel Xeon), summing to 2.3 h.", "PBEsol+U single point, 2 runs (8 atoms, 12 k-points, spin-polarised): 19 s to 4.0 min each on 4 vCPUs (Intel Xeon).", "PBEsol+U search for the lowest filling of the orbitals (8 atoms, 12 k-points, spin-polarised, light settings): 5.8 min on 4 vCPUs (Intel Xeon).", "r²SCAN+rVV10 single point with independent-particle optics, 2 runs (8 atoms, 140 k-points, spin-polarised): 8.0 min (1 k-point for the optics, 29 empty bands) and 30 min (64 empty bands, k·p interpolation between the k-points) on 16 vCPUs (Intel Xeon).", "Together these used 48 vCPU-hours."]}}